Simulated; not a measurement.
{"formula": "Mg4IrSn", "space_group": "P-1", "property": "relaxed structure and formation energy", "method": {"name": "r²SCAN", "program": "dft", "known_error": "On alloys and other crystals with few anions or none in our tests, it missed measured formation enthalpies by 0.05 eV per atom and volumes by 1.5% on average. Its competing phases and elements may have used any of our builds. Put on one zero, their energies agreed within 0.13 meV per atom in nine of ten, but about one magnetic run in fifty ended in another state."}, "notes": ["A learned potential took the relaxation's first steps, and DFT finished it. No distortion of lower symmetry was looked for, except any that an order of spins or orbitals brings, so the crystal may be unstable against one.", "The values with spin–orbit coupling rest on a further run, with no atom moved. All the others leave it out.", "The hull is built from a list of measured and predicted phases of these elements, in the same method. Most of those were relaxed by a learned potential and then loosely by DFT, which in a few left the potential's cell as it was.", "In our tests the cohesive energies of 22 transition metals missed by 0.4 eV per atom on average, and a compound carries its elements' errors in proportion.", "The states at the Fermi level are averaged over about 0.1 eV.", "A label such as Mg1 counts that element's sites, in the structure's order.", "The formation energy is relative to hcp Mg, fcc Ir and grey Sn.", "Our list of phases has no other structure of this formula, so none was compared.", "r²SCAN puts grey tin, the reference for Sn, about 0.1 eV per atom too far below white tin, the metal (against the real difference in Mehl et al., arXiv:2010.07168). So a metal's formation energy can be about 0.1 eV too high for each Sn atom, as our fit to measured intermetallics also finds, with a wide scatter. That changes its energy above the hull only where elemental Sn is a competing phase."], "structure": {"cell": {"a": 5.48, "b": 7.343, "c": 7.682, "alpha": 115.79, "beta": 102.98, "gamma": 96.32}, "sites": [["Mg", "2i", 0.0259, 0.2771, 0.4663], ["Mg", "2i", 0.1365, 0.2045, 0.8364], ["Mg", "2i", 0.3729, 0.63, 0.2691], ["Mg", "2i", 0.4321, 0.0808, 0.2245], ["Ir", "2i", 0.2734, 0.0037, 0.4972], ["Sn", "2i", 0.2211, 0.6551, 0.8762]], "relaxed_in": "r²SCAN", "before_relaxation": {"source": "a guess, made by putting other elements into a known structure and scaling its cell", "space_group": "C2/c", "cell": {"a": 8.241, "b": 12.632, "c": 5.53, "beta": 113.45}, "sites": [["Mg", "8f", 0.1139, 0.1667, 0.0644], ["Mg", "8f", 0.2155, 0.4346, 0.3349], ["Ir", "4e", 0, 0.0016, 0.25], ["Sn", "4e", 0, 0.6349, 0.25]]}}, "values": {"formation_energy_eV_per_atom": -0.251, "energy_above_hull_meV_per_atom": 92, "cohesive_energy_eV_per_atom": 3.12, "band_gap_eV": 0.0, "states_at_fermi_level_per_eV_per_atom": 0.34, "unenhanced_sommerfeld_coefficient_mJ_per_K2_per_mol_of_atoms": 0.8, "density_g_per_cm3": 5.14, "volume_Å3_per_atom": 21.96, "magnetic_order": "none", "list_of_orders": [{"order": "spins opposed in all of the Ir–Ir pairs at 7.56 Å (0.5 μB on Ir)", "energy_meV_per_magnetic_atom": -1.7}, {"order": "parallel spins (0.5 μB on Ir)", "energy_meV_per_magnetic_atom": 0}, {"order": "spins opposed in half of the Ir–Ir pairs at 7.56 Å (0.5 μB on Ir)", "energy_meV_per_magnetic_atom": 0.6}, {"order": "no moments", "energy_meV_per_magnetic_atom": 43}], "formation_energy_with_spin_orbit_eV_per_atom": -0.251, "band_gap_with_spin_orbit_eV": 0.0, "states_at_fermi_level_with_spin_orbit_per_eV_per_atom": 0.32, "dimensions_of_bonding": 3, "is_polar": false, "nearest_neighbours_Å": {"Ir–Ir": 2.48, "Mg–Ir": 2.61, "Mg–Sn": 2.95}, "neighbours": {"Mg1": "2 Ir at 2.61 and 2.64 Å (70° apart), 2 Sn at 2.95 and 3.00 Å and 7 Mg at 3.06 to 3.28 Å", "Mg2": "2 Ir at 2.68 and 2.70 Å (68° apart), 7 Mg at 3.06 to 3.37 Å and 3 Sn (1 at 3.16, 1 at 3.19 and 1 at 3.47 Å)", "Mg3": "2 Ir at 2.70 and 2.73 Å (54° apart), 3 Sn (1 at 3.04, 1 at 3.27 and 1 at 3.33 Å) and 6 Mg at 3.24 to 3.35 Å", "Mg4": "2 Ir at 2.68 and 2.72 Å, 2 Sn at 2.97 and 3.02 Å and 7 Mg at 3.17 to 3.46 Å", "Ir": "2 Ir at 2.48 and 3.00 Å and 8 Mg at 2.61 to 2.73 Å", "Sn": "10 Mg at 2.95 to 3.47 Å"}, "lowest_mixture_of_other_formulas": [{"formula": "Mg3Ir", "space_group": "P6_3cm", "share_of_atoms": 0.444, "formation_energy_eV_per_atom": -0.35, "structure_is_from": "the Materials Project"}, {"formula": "Mg2Sn", "space_group": "Fm-3m", "share_of_atoms": 0.333, "formation_energy_eV_per_atom": -0.26, "structure_is_from": "the Materials Project"}, {"formula": "Mg2IrSn", "space_group": "P6_3/mmc", "share_of_atoms": 0.222, "formation_energy_eV_per_atom": -0.452, "structure_is_from": "OQMD"}], "energy_above_that_mixture_meV_per_atom": 92}, "notes_on_the_results": {"notes": ["The crystal's relaxation began in space group C2/c with 12 atoms in the primitive cell, and didn't keep that symmetry.", "This is the lowest state found from ten collinear starts. The list's distances and energies, per Ir, are from rougher runs with fewer k-points, on the structure relaxed from parallel spins. With the two compared states relaxed and with the full k-points, this state lies 31 meV per Ir below parallel spins."]}, "run_times": {"relaxation_and_ground_state": ["The learned potential PET-MAD, first guess at the structure, which DFT may not use (12 atoms): 10 s on 4 vCPUs (AMD EPYC).", "r²SCAN single point, 2 runs (12 atoms): 16 s (147 k-points, light settings) and 18 s (45 k-points, spin-polarised) on 4 vCPUs (AMD EPYC).", "r²SCAN single point, 18 runs: from 10 s (12 atoms, 160 k-points, spin-polarised, light settings) to 63 s (24 atoms, 180 k-points, spin-polarised) on 16 vCPUs, summing to 6.9 min.", "r²SCAN relaxation, 3 runs (spin-polarised): from 37 s (12 atoms, 175 k-points, 7 steps) to 3.6 min (24 atoms, 180 k-points, 13 steps) on 16 vCPUs (AMD EPYC), summing to 7.8 min.", "r²SCAN single point (12 atoms, 147 k-points, spin-polarised, light settings): 1.7 min on 16 vCPUs (AMD EPYC).", "r²SCAN single point with band energies (12 atoms, 175 k-points, bands at 466 k-points): 22 s on 16 vCPUs (AMD EPYC).", "r²SCAN single point with density of states (12 atoms, 96 k-points, 768-point k-mesh for the density of states): 17 s on 16 vCPUs (AMD EPYC).", "r²SCAN+SOC single point with density of states (12 atoms, 96 k-points, 768-point k-mesh for the density of states): 75 s on 16 vCPUs (AMD EPYC).", "Together these used 4.9 vCPU-hours."]}}